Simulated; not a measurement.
{"step": "Ni(Me-amd)2* → Ni(Me-amd)* + Me-amd*", "covered_by": "Al*, 20 in the cell, or 12.2 a nm²", "abbreviations": {"Me-amd": "N,N'-dimethylacetamidinate, C4H9N2"}, "face": "NiAl(110)", "about": "Part of a network of reactions for the thermal atomic layer deposition of NiAl on itself. The slab was cut from the crystal at rev-vdW-DF2's lattice (a = 2.881 Å), and is 6.2 Å thick, with its lowest 50% of atoms held and Al and Ni outermost. In rev-vdW-DF2 it had the lowest surface energy of 8 endings of 5 low-index faces that aren't polar, each in its smallest cell, at chemical potentials midway between those of the film's equilibria with its two neighbouring solids. In rev-vdW-DF2's tests of this slab with Cl, CO and an adatom, a finer k-mesh than the energies' moved an energy of adsorption by up to 0.02 eV (1.2%), a wider cell (where the site was the same) by 0.01 eV (1.1%), and more held layers by 0.04 eV (2.9%), where the percentages are of those energies' mean size.", "method": "Plane-wave PAW DFT in our DFT code. rev-vdW-DF2 made the structures and vibrations, from starts that learned potentials proposed, and r²SCAN+rVV10, optB88-vdW and RPBE are single points on those structures. optB88-vdW is close kin to rev-vdW-DF2, so their agreement shows little. RPBE has no dispersion, so it binds large fragments too weakly, to the slab and to each other. A star marks what is adsorbed. Energies are electronic, with no zero-point energy unless they say so. PET-MAD ran with D3 dispersion. The slab is Al56Ni56, with its lowest 56 atoms held, in a cell of 1.64 nm² by 27.5 Å, with a dipole correction. Its k-mesh is 2×2 shifted for structures and 3×3 for energies, which are extrapolated from a Gaussian smearing of 0.2 eV. Each energy had a search for lower electronic states. rev-vdW-DF2's also tested for a magnet, and the other methods have spin only where it found one. In a bond or a structure the slab's atoms are marked (s) and the layer's (l), and z is from the slab's highest atom under the layer alone. Atoms count as bonded within 1.22 times the sum of their covalent radii plus 0.1 Å, and hollows of different stacking aren't told apart. Wavenumbers are with the slab held still, so by the reduced mass the stretch of a bond to one of its atoms is too low, by up to about half where that atom is much the lighter. The layer is held still too, so the stretch of a heavy atom's bond to one of its light atoms can be several times too low. The layer serves as the surface. Its atoms stay near their places in the lowest arrangement found in which all touch the slab, and none of the slab's moves by over about 1.8 Å. Each energy is taken against that layer alone. Whatever the equation names is added to the whole layer. Whether such a layer would form, or last at a process's temperature, isn't tested here. Each reactant and product is at its lowest found, in a cell of its own with the whole layer.", "the_layer_alone_in_rev-vdW-DF2": {"copies_by_their_bonds": {"Al to 1 Al and 2 Ni": 10, "Al to 2 Al and 1 Ni": 6, "Al to 2 Al and 2 Ni": 4}, "contacts_of_bonding_length_between_copies": {"Al–Al": 47}}, "search": "The learned potential PET-MAD began 32 scans, and refined the lowest. DFT tried 2 of its lowest paths, and a lower one may exist. Moves between sites are taken to be faster than the step.", "known_errors": ["Against 15 barriers of small molecules on Ru, Rh, Ir and NiAl, derived from measurements (three are those of functionals that match molecular beams, one of them RPBE), the mean absolute error was 0.41 eV (46% of the mean size) in rev-vdW-DF2, 0.50 (55%) in r²SCAN+rVV10, 0.35 (39%) in optB88-vdW and 0.16 (18%) in RPBE. On average rev-vdW-DF2 put the 7 from the gas 0.56 eV (77%) too low, the 5 splittings on the surface 0.29 eV (31%) too low and the 3 recombinations 0.28 eV (22%) too high. In rev-vdW-DF2, 29 differences between them of over 0.2 eV (0.87 on average) were 58% off, and 86% had the right sign. So rev-vdW-DF2 missed our pass mark (0.2 eV and 25%, with differences under 50% off and 85% right in sign). RPBE met it. Trends between faces are barely tested. No measured case had a halogen, a precursor or a large ligand, or was on Mo or a silicide.", "In all 26 whole reactions that were checked against tabulated enthalpies (of metal halides, carbonyls and RuO₄), all four methods put the way from the gaseous precursor to the film too far uphill, by a mean 1.6 to 1.9 eV a molecule (47% to 57% of the mean size). Their spread doesn't show this error, and how it's shared among the steps is unknown.", "That check is of clean faces. Among spectators only two values were checked, water's binding among O on Ru and CO's barrier to burning among O on Rh (with 0.44 of a layer, against the measured 0.5), and the mean absolute error was 0.18 eV (20% of the mean size) in rev-vdW-DF2, 0.33 (37%) in r²SCAN+rVV10, 0.18 (21%) in optB88-vdW and 0.27 (30%) in RPBE. These are too few for a pass.", "A lower arrangement may exist. A fragment that is no step's reactant has seldom had such a start.", "Of 161 random states and tops on covered faces, a search twice as long from another seed found one lower by over 0.1 eV for 29 (18%), by 1.12 eV at most, and only a higher one for 25. It found one for 1 of the 2 that had none.", "In 14 random cases with no spin in the narrower cells, VASP's r²SCAN+rVV10 gave the saddles' heights over their two ends within 0.008 eV of this program's on average (1.0% of their mean size), and 0.04 eV at worst."], "outcome": "On the lowest proposed path DFT found no saddle, and its start relaxed straight to the products. The top is no stationary point: DFT relaxed it with its reacting coordinates held where PET-MAD's path was highest, and with springs on any other bond within the adsorbate that was about to part.", "top_above_the_reactants_eV": {"covered": {"rev-vdW-DF2": 0.69, "r²SCAN+rVV10": 0.45, "optB88-vdW": 0.79, "RPBE": 1.17, "range": "0.72 eV, 93% of their mean size (0.34 eV without RPBE)"}, "clean": {"rev-vdW-DF2": 0.42, "r²SCAN+rVV10": 0.49, "optB88-vdW": 0.39, "RPBE": 0.38}}, "top_above_the_free_molecule_eV": {"covered": {"rev-vdW-DF2": -4.11, "r²SCAN+rVV10": -4.48, "optB88-vdW": -4.21, "RPBE": -1.58, "range": "2.90 eV, 81% of their mean size (0.37 eV without RPBE)", "signs": "agree"}, "clean": {"rev-vdW-DF2": -2.91, "r²SCAN+rVV10": -2.96, "optB88-vdW": -3.12, "RPBE": -0.6}}, "rates": {"about": "By transition-state theory, at kT/h over the highest in free energy of the top and the two sides, with no tunnelling, diffusion or count of equivalent paths. Where two fragments meet, a constant is per site, and is to be multiplied by both coverages. The adsorbate's atoms vibrate harmonically on a rigid slab, with imaginary modes and those under 50 cm⁻¹ raised to that, which understates the entropy of what is loosely bound. They leave out the layer's own vibrations and the entropy of its arrangements. The products apart have no energy here, so no rise to them is counted.", "°C": [200, 300, 400], "forward": {"rev-vdW-DF2_zero_point_change_to_the_top_eV": 0.03, "rev-vdW-DF2_prefactor_over_the_top_at_300_°C_per_s": "5.1e+10", "log10_rate_constant_per_s": {"rev-vdW-DF2": [3.1, 4.4, 5.3], "r²SCAN+rVV10": [5.7, 6.5, 7.1], "optB88-vdW": [2.0, 3.5, 4.5], "RPBE": [-2.0, 0.2, 1.7], "range": [7.7, 6.3, 5.4], "range_without_RPBE": [3.7, 3.0, 2.6]}}, "from_the_gas": {"about": "Of an ideal gas that is trapped at every collision, and then either leaves or takes this step, on 15 sites a nm².", "collisions_per_site_and_s_at_10_Pa": [5300.0, 4800.0, 4500.0], "log10_chance_per_collision": {"rev-vdW-DF2": [0.0, 0.0, 0.0], "r²SCAN+rVV10": [0.0, 0.0, 0.0], "optB88-vdW": [0.0, 0.0, 0.0], "RPBE": [0.0, 0.0, -0.1], "range": [0.0, 0.0, 0.1], "range_without_RPBE": [0.0, 0.0, 0.0]}}}, "in_rev-vdW-DF2": {"apart": {"Ni(Me-amd)2*": "Ni to 4 Al; N to 2 Al; N to 1 Al"}, "along_the_path": {"top": {"eV_against_the_top_on_the_structures_mesh": 0.0, "parting_Ni1–N12_Å": 2.0, "bonded": "Ni to 3 Al; N to 1 Al (×4)"}, "after": {"eV_against_the_top_on_the_structures_mesh": -1.58, "parting_Ni1–N12_Å": 3.34, "bonded": "Ni to 7 Al and 2 Ni; N to 1 Al (×4)"}}, "at_the_top": {"bonds_to_the_slab_Å": {"Ni1–Al(l)": [2.33, 2.56, 2.66], "N6–Al(l)": [1.97], "N12–Al(l)": [2.03], "N21–Al(l)": [1.97], "N27–Al(l)": [1.93]}, "own_bonds_Å": {"C2–N6": 1.47, "N6–C7": 1.33, "C7–C8": 1.51, "Ni1–N12": 2.0, "C7–N12": 1.38, "N12–C13": 1.49, "Ni1–N21": 2.0, "C17–N21": 1.48, "Ni1–C22": 2.19, "N21–C22": 1.38, "C22–C23": 1.51, "C22–N27": 1.37, "N27–C28": 1.46}, "bader_charge_e": -2.61, "bader_charges_e": {"Ni1": -0.42, "C2": 0.29, "N6": -1.35, "C7": 0.94, "C8": 0.02, "N12": -1.3, "C13": 0.29, "C17": 0.3, "N21": -1.34, "C22": 0.78, "C23": 0.03, "N27": -1.35, "C28": 0.31}, "work_function_eV": {"the_layer_alone": 4.48, "with_it": 3.1}, "wavenumbers_cm-1": "56 69 89 99 115 119 126 134 148 159 174 180 206 214 217 225 237 238 241 249 262 279 290 366 381 382 390 438 476 493 509 520 552 608 610 775 799 938 946 986 992 1006 1014 1074 1078 1081 1083 1086 1092 1099 1115 1131 1137 1305 1310 1334 1348 1352 1367 1396 1399 1405 1407 1412 1414 1424 1428 1431 1433 1437 1438 1450 1457 1465 1484 2895 2905 2907 2907 2917 2936 2965 2974 2975 2989 2994 2996 2997 3013 3021 3026 3074 3075", "structure_Å": "Ni1 0.00 0.00 3.25; C2 -4.62 0.56 4.63; H3 -4.62 -0.45 5.09; H4 -5.49 0.61 3.98; H5 -4.74 1.31 5.42; N6 -3.41 0.80 3.83; C7 -2.30 1.07 4.52; C8 -2.33 1.00 6.02; H9 -2.73 1.94 6.45; H10 -1.33 0.85 6.44; H11 -2.97 0.19 6.38; N12 -1.14 1.51 3.91; C13 -0.27 2.31 4.79; H14 -0.84 3.13 5.27; H15 0.52 2.77 4.18; H16 0.23 1.71 5.56; C17 2.08 -1.61 4.69; H18 2.22 -2.59 5.17; H19 1.94 -0.84 5.46; H20 2.99 -1.37 4.13; N21 0.94 -1.69 3.75; C22 -0.30 -1.91 4.28; C23 -0.44 -1.98 5.79; H24 -1.49 -1.96 6.10; H25 0.09 -1.18 6.30; H26 -0.02 -2.94 6.13; N27 -1.26 -2.48 3.49; C28 -2.63 -2.47 4.02; H29 -2.85 -3.36 4.63; H30 -3.34 -2.45 3.19; H31 -2.81 -1.57 4.62; Al(l) 1.44 -1.74 1.84; Al(l) 1.77 1.03 2.13; Al(l) -0.96 1.99 1.95; Al(l) -3.73 0.83 1.89; Al(l) -0.92 -3.43 1.85"}}, "notes": ["Past the top further bonds part, to give Ni* + 2 Me-amd*, so the path doesn't end at the equation's products.", "The two faces' tops are bound in unlike ways, so their difference includes a change of path."], "doubts": ["Some of these results are doubtful; see the notes after them."], "notes_on_the_results": {"doubts": ["Ni(Me-amd)2* moves an atom of the slab or the layer by 0.79 Å, so it doesn't simply lie on the face as that was cut.", "In rev-vdW-DF2 1 of 5 starts of Ni(Me-amd)2* didn't stay as they were. The lowest of those became Ni* + 2 Me-amd*, 0.92 eV below the given state, which may be short-lived."]}, "run_times": ["a search for a fragment's layers with the learned potential PET-MAD (146 atoms): 3,855 s on 16 vCPUs (AMD EPYC).", "anneals by molecular dynamics, and relaxations with a learned potential, and not DFT (132 atoms): 59 s on one shared H100.", "relaxations with a learned potential, and not DFT (132 atoms): 1 s on one shared H100.", "rev-vdW-DF2 relaxation of a slab in our DFT code, 4 runs (132 atoms): 71 to 96 s each on 16 vCPUs (AMD EPYC).", "rev-vdW-DF2 single point on a slab in our DFT code, with a search for lower electronic states, 4 runs (132 to 163 atoms): 49 to 942 s each on 16 vCPUs (AMD EPYC, Intel Xeon).", "a search for a fragment's poses with the learned potential PET-MAD (163 atoms): 2,979 s on 16 vCPUs (AMD EPYC).", "a search for a step's saddles with the learned potential PET-MAD (163 atoms): 3,665 s on 16 vCPUs (AMD EPYC).", "rev-vdW-DF2 search for a saddle and its ends in our DFT code, with the learned potential PET-MAD choosing the steps (163 atoms): 1,825 s on 16 vCPUs (AMD EPYC).", "r²SCAN+rVV10 single point on a slab in our DFT code, with a search for lower electronic states, 2 runs (132 to 163 atoms): 272 to 943 s each on 16 vCPUs (AMD EPYC, Intel Xeon).", "optB88-vdW single point on a slab in our DFT code, with a search for lower electronic states, 2 runs (132 to 163 atoms): 141 to 399 s each on 16 vCPUs (Intel Xeon).", "RPBE single point on a slab in our DFT code, with a search for lower electronic states, 2 runs (132 to 163 atoms): 81 to 125 s each on 16 vCPUs (AMD EPYC, Intel Xeon).", "rev-vdW-DF2 force constants of an adsorbate by finite differences in our DFT code, 6 runs (163 atoms): 882 to 1,978 s each on 16 vCPUs (AMD EPYC, Intel Xeon)."]}